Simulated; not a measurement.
{"formula": "BaNpS3", "space_group": "Pnma", "property": "Mössbauer parameters", "of": {"nucleus": "237Np"}, "method": {"name": "r²SCAN+rVV10", "program": "dft", "known_error": "In our tests its isomer shifts missed 6 measured ones by 6 mm/s on average, of a range of 92."}, "notes": ["The parameters are for atoms at rest. They are calculated with harder PAW data than usual. Velocities are for the γ ray of 59.54 keV. The coupling is eQVzz, for the ground level's tabulated quadrupole moment Q of +3886 mb (Stone, IAEA, INDC(NDS)-0833, 2021).", "The isomer shift is against NpAl₂, from the density at the nucleus by a straight line that is fitted to the measured shifts of 6 sites. So few sites, of which only one is in a metal, make the known error itself unsure. The one of Np(VI) was missed by 16 mm/s when it was left out of the fit. We haven't compared this nucleus's calculated couplings with measured ones.", "Spin–orbit coupling is left out, which can move the gradients at and beside Np. In our tests it moved some heavy elements' by next to nothing, and Bi's in Bi₂Se₃ by over half.", "The gradients are those of the magnetic state, whose order, uneven filling of the orbitals or slight distortion can give a site a gradient or an asymmetry that the structure's symmetry forbids.", "The remaining notes are on the crystal's structure and ground state.", "A partly filled 5f shell has several states in r²SCAN, and a calculation can end in one that is up to 0.1 eV per atom above the lowest, with another gap and another ranking of the magnetic orders.", "The ground state's moments on neptunium are the spins alone, without the orbital moments that spin–orbit coupling brings. The real moments on neptunium, and their order, may be quite different, or they may vanish.", "r²SCAN puts the filled 5f levels of neptunium too high and the empty ones too low, so the real gap may be much wider than r²SCAN's.", "With spin–orbit coupling a gap in r²SCAN+rVV10 is usually too narrow, so it needn't be nearer the real one than the gap without.", "r²SCAN+rVV10 can choose the wrong magnetic order, or give one to a crystal that really has none."], "structure": {"cell": {"a": 7.439, "b": 10.331, "c": 7.202}, "sites": [["Ba", "4c", 0.0594, 0.25, 0.4841], ["Np", "4a", 0, 0, 0], ["S", "4c", 0.4799, 0.25, 0.5866], ["S", "8d", 0.2034, 0.5456, 0.7018]], "relaxed_in": "r²SCAN+rVV10", "starting_structure": "a calculated one from the Alexandria database"}, "values": {"sites": {"Np": {"isomer_shift_mm_per_s": -5, "quadrupole_coupling_mm_per_s": null}}}, "ground_state": {"method": "r²SCAN+rVV10", "program": "dft", "energy_above_hull_meV_per_atom": 0, "magnetic_order": "ferromagnetic", "kind_of_order_is_decided_in_this_method": false}, "notes_on_the_results": {"notes": ["At Np the calculation gives a quadrupole coupling eQVzz of −5.43 mm/s, from Vzz = −2.78 at 39° to its shortest bond (to S) and η = 0.86, with Vzz in 10²¹ V/m².", "No quadrupole coupling is given as a value, since the f shell may be partly filled, and this calculation can't be relied on for which of its orbitals are filled.", "No hyperfine field is given, since at Np it usually comes mostly from the 5f electrons' orbital moment, which needs spin–orbit coupling.", "The remaining notes are on the crystal's structure and ground state.", "The crystal's relaxation began in space group C2/c with 20 atoms in the primitive cell, and ended within 0.03 Å of the higher symmetry of space group Pnma."]}, "run_times": {"this_property": ["r²SCAN+rVV10 single point with electric field gradients (40 atoms, 45 k-points, spin-polarised, 800 eV cutoff): 33 min on 32 vCPUs (Intel Xeon)."]}}